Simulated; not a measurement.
{"formula": "V4Ge2C", "space_group": "Pbam", "property": "optical response and colour of a metal", "method": {"name": "r²SCAN", "program": "dft", "known_error": "In our tests on 21 metals, its reflectance near 633 nm missed the measured one by 4 percentage points in the median, but by 19 to 28 in copper, TiN and AuAl₂, and in an earlier test by 38 in VN."}, "notes": ["The spectrum is that of independent particles, without local fields or spin–orbit coupling. The free electrons' damping isn't calculated, but taken as 0.1 eV. The transitions between bands are smeared by 0.1 eV, and their lifetimes, which would smooth peaks and dips, are left out.", "A reflectance is a flat surface's at normal incidence, and the colour is that of its mirror reflection in daylight. They and ε are means over polarisations. The film is free-standing and has that mean ε, and the sunlight is AM1.5G. The sphere is far smaller than the wavelength, and a value for a range is a mean over photon energy.", "The lowest plasmon is taken as the first energy at which ε₁ rises through zero with an ε₂ under 2, or under 5 if that zero is sharp. The strongest peak of energy loss can lie far higher. Over 8 eV ε₁ often grazes zero, so the plasmon can be many eV wide, and another zero could have counted. Its energy hasn't been tested against measurement."], "values": {"unscreened_plasma_energy_of_free_electrons_eV": 2.58, "least_unscreened_plasma_energy_over_polarisations_eV": 2.14, "polarisation_of_plasmon_and_onset": "along b", "lowest_plasmon_eV": 20.31, "interband_onset_eV": null, "reflectance_percent": {"450 nm": 50, "550 nm": 55, "633 nm": 57, "650 nm": 57}, "permittivity_at_633_nm": {"ε1": 3.4, "ε2": 27}, "interband_ε2": {"0.5 eV": 55, "0.75 eV": 41, "1 eV": 34, "1.25 eV": 29, "1.5 eV": 26, "2 eV": 26, "3 eV": 13, "5 eV": 12}, "colour_CIELAB": {"L*": 79, "a*": -1, "b*": 5, "C*": 5}, "sunlight_absorbed_by_an_opaque_piece_percent": 44, "daylight_through_a_10_nm_film_percent": 19, "width_of_hyperbolic_range_eV": 0.0, "absorption_of_a_small_sphere_in_water_um2_per_um3": {"400 to 700 nm": 14, "700 to 1350 nm": 4.3}, "mean_interband_ε2_from_800_to_2500_nm": 36}, "structure": {"cell": {"a": 6.539, "b": 9.124, "c": 3.006}, "sites": [["V", "4g", 0.1759, 0.0794, 0], ["V", "4h", 0.1367, 0.8024, 0.5], ["Ge", "4g", 0.0662, 0.3629, 0], ["C", "2b", 0, 0, 0.5]], "relaxed_in": "r²SCAN", "starting_structure": "a calculated one from the Alexandria database"}, "ground_state": {"method": "r²SCAN", "program": "dft", "energy_above_hull_meV_per_atom": 47, "magnetic_order": "none"}, "notes_on_the_results": {"notes": ["The free electrons' plasma energy is 2.58 eV (2.1 along a, 2.9 along b and 2.6 along c). The plasmon is given for light polarised along b, where the crystal conducts best. That polarisation's ε₁ first rises through zero at 0.62 eV, but with an ε₂ of 51 that is too damped to count as a plasmon. The lowest zero that is sharp, or has little loss, is the plasmon at 20.31 eV.", "Up to 8 eV, the mean ε₂ of the transitions between bands has a local peak of 15 at 5.9 eV. For light polarised along b, the ε₂ of the transitions between bands is already over 1 at 0.3 eV, the lowest energy that is looked at, so no onset is given. A clear window, in which it stays under 1 just above the plasmon, is looked for only where the plasmon lies under 5 eV.", "At 633 nm, depending on the polarisation, it reflects 59% along a, 57% along b and 54% along c, a contrast of 5 points.", "The absorption of a small sphere of it in water has no strong, clear peak between 0.5 and 5 eV, but rises to 40 μm² per μm³ by 5 eV. The sphere's plasmon needs ε₁ near −3.5 and a small ε₂.", "From 2.19 eV to 2.98 eV, ε₁ is negative for one polarisation and positive for another, and that is the widest of several such stretches. But to count as hyperbolic it has to be larger in size than ε₂ in both, and no such range is 0.05 eV wide. Within that stretch it comes nearest at 2.76 eV, where ε is −4.1 + 16i along a, −1.7 + 15i along b and 4.5 + 13i along c."]}, "run_times": {"this_property": ["r²SCAN single point with independent-particle optics (14 atoms, 330 k-points, 165-point k-mesh for the optics, 183 bands, k·p interpolation between the k-points): 2.1 min on 4 vCPUs (AMD EPYC)."]}}